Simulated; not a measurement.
{"step": "cyclo[CCHCHCHCH]* → CHCHCHCCH*", "face": "IrSi(011)", "about": "Part of a network of reactions for the thermal atomic layer deposition of IrSi on itself. The slab was cut from the crystal at rev-vdW-DF2's lattice (a = 5.556, b = 3.295, c = 6.265 Å), and is 7.4 Å thick, with its lowest 50% of atoms held and Si outermost. In rev-vdW-DF2 it had the lowest surface energy, by only 1 to 3%, of 38 endings of 9 low-index faces that aren't polar, each in its smallest cell, at chemical potentials midway between those of the film's equilibria with its two neighbouring solids. In rev-vdW-DF2's tests of this slab with Cl, CO and an adatom, a finer k-mesh than the energies' moved an energy of adsorption by up to 0.03 eV (1.6%), and more held layers by 0.07 eV (4.1%), where the percentages are of those energies' mean size.", "method": "Plane-wave PAW DFT in our DFT code. rev-vdW-DF2 made the structures and vibrations, from starts that learned potentials proposed, and r²SCAN+rVV10, optB88-vdW and RPBE are single points on those structures. optB88-vdW is close kin to rev-vdW-DF2, so their agreement shows little, and RPBE has no dispersion, so it binds large fragments too weakly. A star marks what is adsorbed. Each fragment is alone in its cell on a clean face, where a film that grows is crowded and rough. Energies are electronic, with no zero-point energy unless they say so. The slab is Ir48Si48, with its lowest 48 atoms held, in a cell of 1.57 nm² by 25 Å, with a dipole correction. Its k-mesh is 2×2 shifted for structures and 2×2 shifted for energies, which are extrapolated from a Gaussian smearing of 0.2 eV. Each energy had a search for lower electronic states. rev-vdW-DF2's also tested for a magnet, and the other methods have spin only where it found one. Wavenumbers are with the slab held still, so by the reduced mass the stretch of a bond to one of its atoms is too low, by up to about half where that atom is much the lighter. Reactants and products are each at their lowest found, and apart, from runs that aren't among those timed here. Atoms count as bonded within 1.22 times the sum of their covalent radii plus 0.1 Å, and hollows of different stacking aren't told apart.", "search": "The learned potential PET-MAD began 18 scans and 40 guesses with the bonds half made, and refined the lowest, which it also tried at 24 other places. Another learned potential climbed from 32 copies of the lowest tops. DFT tried 2 of the lowest paths, and a lower one may exist. Moves between sites and conformers are taken to be faster than the step. One calculator jumped between all these structures, which is the likely cause of any warning on its trajectory's energy.", "known_errors": ["Against 15 barriers of small molecules on Ru, Rh, Ir and NiAl, derived from measurements (three are those of functionals that match molecular beams, one of them RPBE), the mean absolute error was 0.41 eV (46% of the mean size) in rev-vdW-DF2, 0.50 (55%) in r²SCAN+rVV10, 0.35 (39%) in optB88-vdW and 0.16 (18%) in RPBE. On average rev-vdW-DF2 put the 7 from the gas 0.56 eV (77%) too low, the 5 splittings on the surface 0.29 eV (31%) too low and the 3 recombinations 0.28 eV (22%) too high. In rev-vdW-DF2, 29 differences between them of over 0.2 eV (0.87 on average) were 58% off, and 86% had the right sign. So rev-vdW-DF2 missed our pass mark (0.2 eV and 25%, with differences under 50% off and 85% right in sign). RPBE met it. Trends between faces are barely tested. No measured case had a halogen, a precursor or a large ligand, or was on Mo or a silicide.", "A random 162 steps were searched again on PET-MAD alone, about three times as hard and from another seed. In rev-vdW-DF2 its top was over 0.1 eV lower (about 14% of a typical barrier) in 24, and that much higher in 11. Only 10 of the lower ones were converged saddles that lead to the products, and those were at most 0.5 eV lower.", "As a test of the program alone, VASP made r²SCAN+rVV10 single points on the same structures for 1099 steps of smaller fragments without spin. Its barriers differed from our DFT code's by a mean 0.004 eV (0.6% of their mean size), and by at most 0.03."], "outcome": "The top is a saddle that was converged on DFT's forces, with a negative curvature along its mode. DFT relaxations from its two sides gave the structures before and after it. Those could stop at 0.05 eV/Å, so either may be a shelf and no true minimum.", "top_above_the_reactants_eV": {"rev-vdW-DF2": 1.06, "r²SCAN+rVV10": 1.1, "optB88-vdW": 1.03, "RPBE": 1.04, "range": "0.07 eV, 7% of their mean size (0.07 eV without RPBE)"}, "reaction_energy_eV": {"rev-vdW-DF2": 0.16, "r²SCAN+rVV10": 0.17, "optB88-vdW": 0.14, "RPBE": 0.33, "range": "0.19 eV, 95% of their mean size (0.03 eV without RPBE)", "signs": "agree"}, "rates": {"about": "By transition-state theory, at kT/h over the highest in free energy of the top and the two sides, with no tunnelling, diffusion or count of equivalent paths. Where two fragments meet, a constant is per site, and is to be multiplied by both coverages. The adsorbate's atoms vibrate harmonically on a rigid slab, with imaginary modes and those under 50 cm⁻¹ raised to that, which understates the entropy of what is loosely bound.", "°C": [200, 300, 400], "forward": {"rev-vdW-DF2_zero_point_change_to_the_top_eV": -0.08, "rev-vdW-DF2_prefactor_over_the_top_at_300_°C_per_s": "4.8e+12", "log10_rate_constant_per_s": {"rev-vdW-DF2": [2.1, 4.0, 5.3], "r²SCAN+rVV10": [1.8, 3.7, 5.1], "optB88-vdW": [2.5, 4.3, 5.6], "RPBE": [2.4, 4.2, 5.5], "range": [0.7, 0.6, 0.5], "range_without_RPBE": [0.7, 0.6, 0.5]}}, "backward": {"rev-vdW-DF2_zero_point_change_to_the_top_eV": -0.04, "rev-vdW-DF2_prefactor_over_the_top_at_300_°C_per_s": "1.6e+13", "log10_rate_constant_per_s": {"rev-vdW-DF2": [3.9, 5.5, 6.7], "r²SCAN+rVV10": [3.7, 5.4, 6.6], "optB88-vdW": [4.0, 5.7, 6.9], "RPBE": [6.0, 7.3, 8.2], "range": [2.3, 1.9, 1.6], "range_without_RPBE": [0.3, 0.3, 0.3]}}}, "in_rev-vdW-DF2": {"apart": {"cyclo[CCHCHCHCH]*": "C to 1 Ir and 1 Si; C to 1 Si", "CHCHCHCCH*": "C to 1 Ir and 1 Si (×2); C to 2 Ir"}, "along_the_path": {"before": {"eV_against_the_top_on_the_structures_mesh": -0.87, "parting_C2–C4_Å": 1.51, "bonded": "C to 1 Si (×2); C to 1 Ir"}, "top": {"eV_against_the_top_on_the_structures_mesh": 0.0, "parting_C2–C4_Å": 2.25, "bonded": "C to 1 Si (×2); C to 1 Ir"}, "after": {"eV_against_the_top_on_the_structures_mesh": -0.11, "parting_C2–C4_Å": 2.76, "bonded": "C to 1 Si (×2); C to 1 Ir"}}, "at_the_top": {"bonds_to_the_slab_Å": {"C1–Si(s)": [1.89], "C2–Ir(s)": [2.03], "C4–Si(s)": [1.92]}, "own_bonds_Å": {"C1–C2": 1.43, "C2–H3": 1.1, "C4–H5": 1.1, "C4–C6": 1.4, "C6–H7": 1.09, "C1–C8": 1.39, "C6–C8": 1.41, "C8–H9": 1.09}, "bader_charge_e": -1.21, "bader_charges_e": {"C1": -0.61, "C2": -0.19, "H3": 0.09, "C4": -0.65, "H5": 0.05, "C6": 0.0, "H7": 0.05, "C8": 0.01, "H9": 0.06}, "work_function_eV": {"clean": 4.95, "with_it": 4.42}, "d_band_centre_of_the_bonded_atoms_when_clean_eV": -2.08, "largest_move_of_a_slab_atom_Å": 0.22, "wavenumbers_cm-1": "281i 98 153 233 263 350 432 515 570 656 719 785 813 871 915 1025 1045 1078 1109 1241 1293 1397 1458 2994 3003 3048 3088", "structure_Å": "C1 0.00 0.00 1.70; C2 -0.12 1.33 1.18; H3 -0.51 2.14 1.81; C4 1.89 1.82 2.07; H5 2.28 2.79 2.42; C6 1.72 0.83 3.04; H7 2.26 0.89 3.99; C8 0.83 -0.23 2.79; H9 0.86 -1.17 3.34; Si(s) -0.44 -0.97 0.13; Ir(s) -0.18 1.38 -0.85; Si(s) 2.11 1.69 0.17"}}, "run_times": ["a search for a fragment's poses with the learned potential PET-MAD (105 atoms): 521 s on 16 vCPUs (AMD EPYC).", "a search for a step's saddles with the learned potential PET-MAD (105 atoms): 1,751 s on 16 vCPUs (Intel Xeon).", "rev-vdW-DF2 search for a saddle and its ends in our DFT code, with the learned potential PET-MAD choosing the steps (105 atoms): 773 s on 16 vCPUs (AMD EPYC).", "rev-vdW-DF2 relaxation of a slab in our DFT code (96 atoms): 55 s on 16 vCPUs (AMD EPYC).", "rev-vdW-DF2 single point on a slab in our DFT code, with a search for lower electronic states, 3 runs (96 to 105 atoms): 29 to 576 s each on 16 vCPUs (AMD EPYC, Intel Xeon).", "r²SCAN+rVV10 single point on a slab in our DFT code, with a search for lower electronic states, 2 runs (96 to 105 atoms): 116 to 516 s each on 16 vCPUs (AMD EPYC, Intel Xeon).", "optB88-vdW single point on a slab in our DFT code, with a search for lower electronic states, 2 runs (96 to 105 atoms): 31 to 119 s each on 16 vCPUs (AMD EPYC, Intel Xeon).", "RPBE single point on a slab in our DFT code, with a search for lower electronic states, 2 runs (96 to 105 atoms): 21 to 48 s each on 16 vCPUs (AMD EPYC, Intel Xeon).", "searches for saddles and their ends with a learned potential, and not DFT (105 atoms): 22 s on one shared H100.", "rev-vdW-DF2 force constants of an adsorbate by finite differences in our DFT code, 2 runs (105 atoms): 662 to 974 s each on 16 vCPUs (AMD EPYC)."]}